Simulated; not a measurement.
{"formula": "LaAgMgTe3", "space_group": "P2_1/m", "property": "spin–orbit splittings at the band edges", "method": {"name": "r²SCAN with spin–orbit coupling", "program": "dft", "known_error": "In our tests on 11 semiconductors with no atom heavier than tellurium, r²SCAN's split-off energies were typically 5% under the measured ones (in Carrier and Wei, arXiv:cond-mat/0403409), while its gaps are usually too narrow, and its spin splittings have had only one test against measurement (Sakano et al., arXiv:1205.3005)."}, "notes": ["The bands, and so the gap, were made self-consistent with spin–orbit coupling, with no atom moved.", "The crystal has an inversion, which with time reversal keeps every level twofold, so no band's spins are split.", "Coordinates of k are in the reciprocal axes of the conventional cell.", "The remaining notes are on the crystal's structure and ground state.", "r²SCAN+rVV10 puts Cu's and Ag's filled d levels too high, so such a compound's gap is typically 0.6 to 1.1 eV too narrow, and can close.", "With spin–orbit coupling a gap in r²SCAN+rVV10 is usually too narrow, so it needn't be nearer the real one than the gap without."], "caution": "Some of these results are doubtful; see the notes after them.", "values": {"r²SCAN_gap_without_the_coupling_eV": 0.87, "r²SCAN_gap_with_the_coupling_eV": 0.67, "valence_top_at": "Γ", "conduction_bottom_at": "zone-boundary point k = (0, 0, 0.5)", "valence_spin_splitting_meV": 0, "valence_spin_splitting_coefficient_α_eV_Å": 0, "conduction_spin_splitting_meV": 0, "conduction_spin_splitting_coefficient_α_eV_Å": 0}, "structure": {"cell": {"a": 8.471, "b": 4.33, "c": 9.652, "beta": 103.38}, "sites": [["Ag", "2e", 0.0807, 0.25, 0.0793], ["La", "2e", 0.1935, 0.25, 0.749], ["Mg", "2e", 0.6661, 0.25, 0.6583], ["Te", "2e", 0.0952, 0.25, 0.3721], ["Te", "2e", 0.5727, 0.25, 0.3503], ["Te", "2e", 0.726, 0.25, 0.9812]], "relaxed_in": "r²SCAN+rVV10", "starting_structure": "a calculated one from the Alexandria database"}, "ground_state": {"method": "r²SCAN+rVV10", "program": "dft", "energy_above_hull_meV_per_atom": 30, "magnetic_order": "none"}, "notes_on_the_results": {"notes": ["Without the coupling, the valence edge at Γ has three levels within 433 meV. With it, the second pair of levels there lies 237 meV lower than the first, and the third 820 meV lower. The closest fit to one threefold level has a split-off energy of 606 meV. That doesn't count as a value, since levels so far apart may be unrelated, and fit by chance.", "Without the coupling, the conduction edge isn't a threefold level that lies clear of the other bands, so it gets no split-off energy."]}, "run_times": {"this_property": ["r²SCAN single point, 2 runs (12 atoms): 17 s (30 k-points) and 25 s (120 k-points) on 4 vCPUs (AMD EPYC).", "r²SCAN single point with band energies (12 atoms, 72 k-points, bands at 136 k-points): 20 s on 16 vCPUs (AMD EPYC).", "r²SCAN single point with band energies, 2 runs (12 atoms, 72 k-points): 22 s (bands at 20 k-points) and 26 s (bands at 23 k-points) on 4 vCPUs (AMD EPYC).", "r²SCAN+SOC single point with band energies (12 atoms, 48 k-points, with a search for the band edges over many further k-points): 29 s on 16 vCPUs (AMD EPYC).", "Together these used 19 vCPU-minutes."]}}